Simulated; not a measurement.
{"formula": "BaPt6Si4", "space_group": "P1", "property": "plasma frequency and Fermi velocity", "method": {"name": "r²SCAN", "program": "The DFT code and BoltzTraP2 26.3.1", "known_error": "In our tests on 28 metals, its plasma frequencies missed the measured ones by 13% in the median and were mostly too high, most of all in the magnets Fe and FeSn, at 1.7 and 2.6 times the measured."}, "notes": ["BoltzTraP2 interpolated the bands from 1376 irreducible k-points. The sums over the Fermi surface are at 300 K, without spin–orbit coupling. The plasma frequency is Drude's, unscreened. All electrons are taken to have one mean free path λ, which isn't calculated. Correlations that make electrons heavier are left out."], "values": {"plasma_frequency_eV": 2.39, "rms_fermi_velocity_1e5_m_per_s": 3.44, "resistivity_times_mean_free_path_1e-16_ohm_m2": 32.2, "lowest_plasma_frequency_eV": 2.11, "highest_plasma_frequency_eV": 2.67, "resistivity_times_mean_free_path_along_best_axis_1e-16_ohm_m2": 26.6, "resistivity_times_mean_free_path_along_worst_axis_1e-16_ohm_m2": 40.2}, "structure": {"cell": {"a": 6.444, "b": 6.436, "c": 6.439, "alpha": 60.41, "beta": 64.82, "gamma": 66.99}, "sites": [["Ba", "1a", 0, 0, 0], ["Pt", "1a", 0.0397, 0.0123, 0.466], ["Pt", "1a", 0.1567, 0.4276, 0.3897], ["Pt", "1a", 0.439, 0.4171, 0.894], ["Pt", "1a", 0.4682, 0.6873, 0.3267], ["Pt", "1a", 0.5528, 0.0988, 0.5929], ["Pt", "1a", 0.916, 0.5007, 0.0746], ["Si", "1a", 0.118, 0.5849, 0.6631], ["Si", "1a", 0.429, 0.0782, 0.3033], ["Si", "1a", 0.5948, 0.6967, 0.9044], ["Si", "1a", 0.7598, 0.3894, 0.5364]], "relaxed_in": "r²SCAN", "starting_structure": "a calculated one from the Alexandria database"}, "ground_state": {"method": "r²SCAN", "program": "dft", "energy_above_hull_meV_per_atom": 100, "magnetic_order": "none"}, "notes_on_the_results": {"notes": ["The plasma frequency is 2.67 eV at 10° from [01−1], 2.36 at 12° from [011] and 2.11 at 12° from the normal to the bc plane, with a root mean square of 2.39. On their own k-mesh, these sums have 0.34 states per eV and atom at the Fermi level.", "The resistivity times λ is 26.6 × 10⁻¹⁶ Ω m² at 9° from [01−1], 32.4 at 9° from [011] and 40.2 at 5° from the normal to the bc plane, with a harmonic mean of 32.2."]}, "run_times": {"this_property": ["r²SCAN single point with band energies, 6 runs (11 atoms, 6×6×6 k-mesh): from 23 s to 98 s (both of those: bands at 320 k-points) on 16 vCPUs, summing to 5.9 min.", "BoltzTraP2, band interpolation and Boltzmann transport, 3 runs (11 atoms, 5 bands): from 3 s (172 irreducible k-points) to 10 s (1,376 irreducible k-points) on 4 vCPUs (AMD EPYC), summing to 17 s.", "Together these used 96 vCPU-minutes."]}}